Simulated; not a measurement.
{"formula": "CsRb3K2F6", "space_group": "C2/m", "property": "relaxed structure and formation energy", "method": {"name": "r²SCAN", "program": "dft", "known_error": "On oxides and halides in our tests, it missed measured formation enthalpies by 0.07 eV per atom and volumes by 1% on average. Its competing phases and elements may have used any of our builds. Put on one zero, their energies agreed within 0.13 meV per atom in nine of ten, but about one magnetic run in fifty ended in another state."}, "notes": ["A learned potential took the relaxation's first steps, and DFT finished it. No distortion of lower symmetry was looked for, except any that an order of spins or orbitals brings, so the crystal may be unstable against one.", "The hull is built from a list of measured and predicted phases of these elements, in the same method. Most of those were relaxed by a learned potential and then loosely by DFT, which in a few left the potential's cell as it was.", "A label such as Rb1 counts that element's sites, in the structure's order.", "The formation energy is relative to bcc Cs, bcc Rb, bcc K and F₂ molecules.", "Our list of phases has no other structure of this formula, so none was compared.", "The gap of a halide in r²SCAN is typically 25 to 35% too narrow, by our tests."], "structure": {"cell": {"a": 6.87, "b": 11.885, "c": 6.86, "beta": 109.59}, "sites": [["Cs", "2a", 0, 0, 0], ["Rb", "2d", 0, 0.5, 0.5], ["Rb", "4h", 0, 0.1644, 0.5], ["K", "4g", 0, 0.333, 0], ["F", "4i", 0.2729, 0, 0.7555], ["F", "8j", 0.2406, 0.3226, 0.7547]], "relaxed_in": "r²SCAN", "before_relaxation": {"source": "a calculated one from the Alexandria database", "space_group": "C2/m", "cell": {"a": 6.988, "b": 12.093, "c": 6.975, "beta": 109.61}, "sites": [["Cs", "2a", 0, 0, 0], ["Rb", "2d", 0, 0.5, 0.5], ["Rb", "4h", 0, 0.1667, 0.5], ["K", "4g", 0, 0.333, 0], ["F", "4i", 0.2694, 0, 0.7533], ["F", "8j", 0.2427, 0.3242, 0.7554]]}}, "values": {"formation_energy_eV_per_atom": -2.872, "energy_above_hull_meV_per_atom": 15, "cohesive_energy_eV_per_atom": 3.7, "band_gap_eV": 6.34, "gap_is_direct": true, "least_direct_gap_eV": 6.34, "density_g_per_cm3": 3.66, "volume_Å3_per_atom": 21.99, "magnetic_order": "none", "dimensions_of_bonding": 3, "is_polar": false, "nearest_neighbours_Å": {"Rb–F": 2.71, "K–F": 2.72, "Cs–F": 2.9}, "neighbours": {"Cs": "6 F (2 at 2.90 and 4 at 2.91 Å) [CsF₆ octahedron, angles 87 to 93°]", "Rb1": "6 F (2 at 2.71 and 4 at 2.88 Å) [RbF₆ octahedron, angles 86 to 94°]", "Rb2": "6 F (2 at 2.72, 2 at 2.86 and 2 at 2.89 Å) [RbF₆ octahedron, angles 87 to 94°]", "K": "6 F (2 at 2.72 and 4 at 2.73 Å) [KF₆ octahedron, angles 87 to 94°]", "F1": "3 Rb (1 at 2.71 and 2 at 2.86 Å), 2 K at 2.73 Å and 1 Cs at 2.90 Å", "F2": "3 Rb (1 at 2.72, 1 at 2.88 and 1 at 2.89 Å), 2 K at 2.72 and 2.73 Å and 1 Cs at 2.91 Å"}, "shortest_distances_of_other_pairs_Å": {"Rb–Rb": 3.91, "Cs–Rb": 3.95, "Cs–K": 3.96, "Rb–K": 3.96, "K–K": 3.96}, "lowest_mixture_of_other_formulas": [{"formula": "RbF", "space_group": "Fm-3m", "share_of_atoms": 0.5, "formation_energy_eV_per_atom": -2.87, "structure_is_from": "the Materials Project"}, {"formula": "KF", "space_group": "Fm-3m", "share_of_atoms": 0.333, "formation_energy_eV_per_atom": -2.929, "structure_is_from": "the Materials Project"}, {"formula": "CsF", "space_group": "Fm-3m", "share_of_atoms": 0.167, "formation_energy_eV_per_atom": -2.856, "structure_is_from": "the Materials Project"}], "energy_above_that_mixture_meV_per_atom": 15}, "notes_on_the_results": {"notes": ["No moments survive from a start with parallel spins.", "The band gap is direct, at Γ. The valence bands are as high at the zone-boundary point k = (0.5, 0.5, −0.5), to within 0.01 eV. Here k is in the reciprocal axes of the conventional cell."]}, "run_times": {"relaxation_and_ground_state": ["The learned potential PET-MAD, first guess at the structure, which DFT may not use (12 atoms): 21 s on 4 vCPUs (Intel Xeon).", "r²SCAN single point, 2 runs (12 atoms): 10 s (36 k-points, spin-polarised) and 36 s (160 k-points) on 4 vCPUs.", "r²SCAN relaxation (12 atoms, 36 k-points, 4 steps): 16 s on 4 vCPUs (Intel Xeon).", "r²SCAN single point with band energies (12 atoms, 36 k-points, bands at 68 k-points): 10 s on 16 vCPUs (Intel Xeon).", "r²SCAN single point with band energies (12 atoms, 36 k-points, bands at 46 k-points): 14 s on 4 vCPUs (Intel Xeon).", "Together these used 9.1 vCPU-minutes."]}}